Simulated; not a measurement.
{"formula": "Ti10In3Sb3", "space_group": "P-62m", "property": "electric field gradients and quadrupole couplings", "method": {"name": "r²SCAN", "program": "dft", "known_error": "In our tests on 74 crystals, 83 quadrupole couplings of various elements lay typically 10% from the measured ones, and within 25% four times in five, though small ones can be far off."}, "notes": ["The gradients are for atoms at rest. Vzz is the tensor's principal value of largest size. A coupling is the size of eQVzz/h, for the isotope's tabulated quadrupole moment Q (Stone, IAEA, INDC(NDS)-0833, 2021). A site's number counts its element's sites in the structure's order.", "Spin–orbit coupling is left out, which can move the gradients at and beside In and Sb. In our tests it moved some heavy elements' by next to nothing, and Bi's in Bi₂Se₃ by over half."], "caution": "Some of these results are doubtful; see the notes after them.", "values": {"sites": {"Ti1": {"Vzz_1e21_V_per_m2": -4.02, "asymmetry": 0.2, "isotope": "49Ti", "quadrupole_coupling_size_MHz": 24.0, "highest_NQR_line_MHz": 5.12}, "Ti2": {"Vzz_1e21_V_per_m2": 2.34, "asymmetry": 0.64, "isotope": "49Ti", "quadrupole_coupling_size_MHz": 14.0, "highest_NQR_line_MHz": 2.86}, "Ti3": {"Vzz_1e21_V_per_m2": -3.16, "asymmetry": 0.0, "isotope": "49Ti", "quadrupole_coupling_size_MHz": 18.9, "highest_NQR_line_MHz": 4.05}, "In": {"Vzz_1e21_V_per_m2": 10.9, "asymmetry": 0.76, "isotope": "115In", "quadrupole_coupling_size_MHz": 204, "highest_NQR_line_MHz": 32.4}, "Sb": {"Vzz_1e21_V_per_m2": -10.8, "asymmetry": 0.86, "Vzz_axis": "at right angles to c", "isotope": "121Sb", "quadrupole_coupling_size_MHz": 142, "highest_NQR_line_MHz": 38.5}}}, "structure": {"cell": {"a": 8.031, "c": 5.412}, "sites": [["Ti", "3f", 0.2453, 0, 0], ["Ti", "3g", 0.7591, 0, 0.5], ["Ti", "4h", "1/3", "2/3", 0.2505], ["In", "3f", 0.6095, 0, 0], ["Sb", "3g", 0.3924, 0, 0.5]], "relaxed_in": "r²SCAN", "starting_structure": "a guess, made by putting other elements into a structure that a learned potential had relaxed, and scaling its cell"}, "ground_state": {"method": "r²SCAN", "program": "dft", "energy_above_hull_meV_per_atom": 53, "magnetic_order": "none"}, "notes_on_the_results": {"notes": ["By Löwdin's projections, Sb's p orbital along the axis of Vzz holds 1.31 electrons, and the two across it 1.24 each on average. These counts move charge from anions to cations, so they compare only between sites with like neighbours, and to about 0.03 electron. In our tests an imbalance of under 0.2 electron followed the gradient poorly.", "At Ti1, Ti2, Ti3 and In, a coarser mesh of k-points may change the gradient by up to a quarter, or by 0.04 × 10²¹ V/m² where it is small.", "Where the asymmetry is near 1, Vzz's sign and axis say little."]}, "run_times": {"this_property": ["r²SCAN single point with electric field gradients (16 atoms, 768 k-points): 20 s on 16 vCPUs (AMD EPYC).", "r²SCAN single point with electric field gradients (16 atoms, 324 k-points): 81 s on 4 vCPUs (Intel Xeon).", "r²SCAN single point (16 atoms, 324 k-points): 2.2 min on 4 vCPUs (Intel Xeon).", "Together these used 19 vCPU-minutes."]}}